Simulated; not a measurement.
{"formula": "AgCrIrO6", "space_group": "P-31c", "property": "Bader charges", "method": {"name": "r²SCAN, with Bader's analysis of the density", "program": "our DFT code", "known_error": "In our tests on over 100 crystals, our DFT code's and VASP's mean charges of an element differed by 0.01 e in the median, and by about 0.3 e at most, in perchlorates, where our DFT code's match a calculation with all the electrons."}, "notes": ["A Bader charge is not an oxidation state: in a salt it's usually smaller, and in an alloy it also counts how the atoms share the space.", "Our own script averages the atoms' charges, and gives any maximum of the density on a bond between two like atoms of a non-metal or metalloid to those atoms.", "Electrons between the atoms, as in an electride, count as an atom's unless the density has a maximum there.", "The values leave out spin–orbit coupling.", "The remaining notes are on the crystal's structure and ground state.", "Without a U, r²SCAN can turn an insulating oxide or halide with moments into a metal.", "The magnetic orders were compared without spin–orbit coupling, which is strong on Ir, and can change which is lowest.", "r²SCAN can give a metal moments that are too large, or that the real one lacks, and can choose the wrong order."], "caution": "The crystal's structure or ground state is in some doubt; see the notes after the results.", "values": {"mean_charges_e": {"Ag": 1.09, "Cr": 2.07, "Ir": 2.21, "O": -0.9}, "mean_basin_volumes_Å3": {"Ag": 15.1, "Cr": 6.6, "Ir": 10.8, "O": 11.6}}, "structure": {"cell": {"a": 5.069, "c": 9.203}, "sites": [["Ag", "2b", 0, 0, 0], ["Cr", "2c", "1/3", "2/3", 0.25], ["Ir", "2d", "2/3", "1/3", 0.25], ["O", "12i", -0.0052, 0.3726, 0.6375]], "relaxed_in": "r²SCAN", "starting_structure": "a calculated one from the Alexandria database"}, "ground_state": {"method": "r²SCAN", "program": "our DFT code", "energy_above_hull_meV_per_atom": 131, "magnetic_order": "antiferromagnetic"}, "notes_on_the_results": {"notes": ["The remaining notes are on the crystal's structure and ground state.", "In its magnetic order, a distortion strains the crystal by up to 1.8% and shifts atoms by up to 0.06 Å, which is averaged out in the structure that is given."]}, "run_times": {"this_property": ["Our DFT code, r²SCAN single point with Bader charges (36 atoms, 224 k-points, spin-polarised): 75 s on 16 vCPUs (AMD EPYC)."]}}